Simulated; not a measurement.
{"formula": "ZnFe2F6", "space_group": "P2_1/c", "property": "effective masses", "method": {"name": "r²SCAN+U without spin–orbit coupling or phonons, as the bare bands' conductivity masses, averaged over each edge's carriers at 300 K", "program": "The DFT code and BoltzTraP2 26.3.1"}, "notes": ["A carrier's mass is the harmonic mean over directions.", "The distance to the next band is the least at one k-point, among the states within 0.1 eV of the edge.", "The moments are held in their order, which a real crystal may have lost at 300 K. Another order, even of nearly the same energy, can halve or double a heavy mass.", "Values are capped at 50 mₑ. A heavier mass is only rough, and the interpolation's noise can make it far too light.", "These masses can depend strongly on the U, and with the same U two codes differed by a quarter in one of our tests. Real carriers in such a crystal may hop as small polarons, which are left out.", "The remaining notes are on the crystal's structure and ground state.", "In our tests on five chlorides and bromides, the gap in r²SCAN with a U was up to 1.5 eV too narrow. We have tested no fluoride, whose gap may be several eV too narrow.", "r²SCAN+U can choose the wrong magnetic order, or give one to a crystal that really has none."], "caution": "Some of these results are doubtful; see the notes after them.", "values": {"electron_mass_mₑ": 0.54, "electron_masses_by_direction_mₑ": {"at 7° from a": 0.5, "at 7° from the normal to the ab plane": 0.54, "along b": 0.58}, "electron_density_of_states_mass_mₑ": 0.53, "effective_density_of_conduction_states_at_300_K_per_cm3": 9.8e+18, "conduction_bottom_at": "Γ", "distance_to_the_next_conduction_band_of_its_spin_eV": 0.8, "hole_mass_mₑ": "over 50", "hole_masses_by_direction_mₑ": {"at 7° from a": 29, "at 7° from the normal to the ab plane": "over 50", "along b": "over 50"}, "hole_density_of_states_mass_mₑ": 36, "effective_density_of_valence_states_at_300_K_per_cm3": 5.5e+21, "valence_top_at": "Γ", "distance_to_the_next_valence_band_of_its_spin_eV": 0.0}, "structure": {"cell": {"a": 5.442, "b": 4.821, "c": 10.149, "beta": 121}, "sites": [["Zn", "2a", 0, 0, 0], ["Fe", "4e", 0.3155, 0.0013, 0.8132], ["F", "4e", 0.0044, 0.2256, 0.1687], ["F", "4e", 0.3223, 0.1981, 0.9967], ["F", "4e", 0.3331, 0.7282, 0.6705]], "relaxed_in": "r²SCAN+U (U = 2.5 eV on Fe)", "starting_structure": "a calculated one from the Alexandria database"}, "ground_state": {"method": "r²SCAN+U", "program": "dft", "energy_above_hull_meV_per_atom": 48, "magnetic_order": "antiferromagnetic"}, "notes_on_the_results": {"notes": ["Holes, whose edge lies at Γ: 28.8 mₑ at 7° from a, 190 at 7° from the normal to the ab plane and 1200 along b, with a harmonic mean of 74. Their density-of-states mass, with all bands and valleys, is 36.3 mₑ. At the edge's own wavevector, the next band of its spin lies 0.03 eV lower. Among the states within 0.1 eV of the edge, that vertical distance falls to zero.", "The remaining notes are on the crystal's structure and ground state.", "Another structure of this formula, one from Alexandria in space group P4_2/mnm, lies 45 meV per atom below the crystal."], "on_the_method": {"known_error": "We have no test on magnets or on bands as narrow as its holes', whose masses depend strongly on the functional and the U, and whose real carriers often hop as small polarons."}}, "run_times": {"this_property": ["r²SCAN+U single point with band energies, 5 runs (18 atoms, 168 k-points, spin-polarised): from 37 s (bands at 72 k-points) to 1.7 min (bands at 320 k-points) on 16 vCPUs (AMD EPYC), summing to 5.3 min.", "BoltzTraP2, band interpolation and Boltzmann transport (18 atoms, 6 bands, 260 irreducible k-points): 5 s on 4 vCPUs (Intel Xeon).", "Together these used 86 vCPU-minutes."]}}